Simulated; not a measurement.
{"material": "amorphous SiO₂/largely crystalline HfO₂ with an oxide layer of Al, at 10.9×10¹⁴ cations/cm²", "family": "thinner and thicker dipole layers between amorphous silica and largely crystalline hafnia", "design": {"dopant": "Al", "codopant": null, "share": 50, "cations": 12}, "added_cations_1e14_per_cm2": {"Al": 10.88}, "method": "Learned potentials made this structure. NEP89 quenched the two films, and PET-MAD relaxed them, and then, with every mass set to 25 u, melted the middle of the stack at 5000 K, held it at 3200 K for 4.5 ps, cooled it to 1400 K in 9 ps and then to 100 K, and relaxed it. r²SCAN at 500 eV (PAW, Γ point, dipole correction) then relaxed it for up to 12 steps, towards 0.12 eV/Å. Atoms tagged 0 stayed where the potentials put them, and those tagged 2 moved as one body. The undoped stacks' and crystalline oxides' values were calculated beforehand in the DFT code, with the same PAW files. A threshold shift is the vacuum step of a blank, which is the same stack with a layer of HfO₂, less this stack's. The blank's layer has as many cations as this one. What HSE06 adds to the blank is taken from a blank with eight. No cell was tested for whether bonds still join the silica to the hafnia.", "check_against_measurements": "At this dose the method failed its check. With La, Al and Y, mean shifts from the blank were 0.37 V off, where predicting no shift gives 0.29, though the three came out in the measured order. From the stack with no layer, which wasn't the check's zero, they were 0.20 V off. The measured values were interpolated or scaled from other doses, and the other elements and quantities are unchecked at this one. Measured with Al alone, in other stacks: +40 mV for each 10¹⁴/cm² (Suarez-Segovia et al., IEEE Electron Device Letters), and +0.12 V for 0.56 nm of its oxide (Zheng et al., IEEE Transactions on Electron Devices, 2022).", "limits": "There is no silicon channel, gate metal or fixed charge, and the layer was put at the interface by hand. The potentials have no explicit long-range electrostatics. PET-MAD's energies favour large dipoles more than r²SCAN's do, so it probably exaggerates differences between layers. The slab's free faces can set its gap. The melt's height is fixed by an assumed volume for each oxide, which the added thickness mostly repeats.", "note": "This is one small glass. Its step scatters from glass to glass by 0.6 to 1.2 V, depending on the layer, so only the mean of many is a prediction. A state's shares are as the DFT code divides it among the atoms, and another division would give other shares.", "zero_of_the_shifts": "The blank only adds HfO₂ to HfO₂, which should shift nothing, yet its vacuum step lies 0.41 ± 0.05 V from that of the stack with no layer, for an unknown cause. So the zero of these shifts is unsure by about that much, and those from the blank were mostly more negative than the measured ones.", "threshold_shift_of_all_cells_V": {"mean": 0.295, "standard_error": 0.088, "cells": 125, "mean_from_the_stack_with_no_layer": 0.718}, "r2SCAN": {"vacuum_step_hafnia_less_silica_eV": -3.042, "slab_gap_eV": 3.569, "highest_filled_state_shares": {"O": 0.96, "Si": 0.03, "Hf": 0.01, "Al": 0.01}, "lowest_empty_state_shares": {"O": 0.4, "Si": 0.0, "Hf": 0.6, "Al": 0.0}, "threshold_shift_V": 0.719, "largest_force_left_eV_per_angstrom": 0.166, "dopants": {"Al": {"effective_coordination_number": 4.19, "oxygen_bond_angstrom": 1.802, "share_of_its_oxygens_on_Si": 0.53, "share_of_its_oxygens_on_Hf": 0.53}}, "Si_O_Si_bridges": 36, "oxygens_on_one_Si": 24, "O_O_bonds": 0}, "structure_from_the_learned_potentials": {"cell_angstrom": [10.5, 10.5, 30.0], "elements": "O O O O O Si Si O Si Si Si Si O O O O O O Si O O O Si O Si Si O Si Si O O O O O O Si O O O O Si O O O O Si Si Si O O O Si Si Si O O O O O O O Si O O O Si O O Si Si O O Hf Hf O Hf Hf O Hf O O O O O Hf O O O O Hf O O Hf Hf Hf Hf Hf O Hf O O Hf Hf O O O O O O O O Hf O O Hf O Hf O O O O O Hf O O Hf O O O O O Hf O O O O Hf O Hf O O O Hf O O O O Al O O Al Al Al Al Al O O O O O O Al O Al Al O O O O Al O Al O Al", "tags": "111000101010110100111100010011000101110011101011010100111101110001110000212121122211121111122121111122212111222222222221211111122122211121121222111111111111111111111111111111", "positions_angstrom": [[7.193, 2.929, 12.554], [0.402, 8.744, 8.548], [9.57, 9.164, 13.376], [3.056, 2.138, 5.547], [9.836, 2.84, 7.84], [6.588, 8.017, 8.797], [8.987, 5.595, 15.819], [6.633, 6.939, 7.593], [1.988, 8.289, 9.065], [5.746, 5.693, 7.105], [7.696, 0.881, 15.464], [9.728, 3.36, 6.286], [9.387, 9.382, 10.692], [2.352, 4.662, 17.091], [7.892, 8.933, 8.642], [2.846, 0.775, 11.189], [4.562, 0.267, 6.715], [6.863, 2.815, 7.78], [7.775, 6.576, 11.066], [1.899, 3.108, 11.761], [4.856, 4.403, 12.377], [6.587, 7.216, 10.162], [1.737, 2.535, 6.381], [1.404, 1.349, 7.457], [3.181, 6.99, 6.96], [0.372, 6.275, 10.279], [0.522, 5.616, 8.789], [4.098, 9.515, 7.581], [8.558, 9.163, 12.128], [3.168, 0.937, 13.88], [2.936, 9.624, 8.733], [5.341, 8.984, 8.47], [10.031, 4.957, 6.411], [0.544, 0.936, 12.39], [1.696, 6.51, 6.559], [1.466, 1.622, 11.288], [1.443, 7.539, 10.403], [4.25, 9.475, 12.554], [3.284, 7.019, 8.595], [5.412, 4.876, 8.466], [3.886, 0.553, 12.416], [0.65, 1.698, 9.902], [7.256, 5.095, 11.401], [1.871, 3.975, 7.149], [4.638, 5.171, 15.126], [6.883, 3.196, 6.185], [1.08, 4.221, 12.592], [4.747, 6.228, 16.352], [3.531, 8.483, 6.458], [10.189, 3.682, 13.124], [0.426, 2.668, 5.425], [3.645, 8.52, 13.724], [5.512, 3.273, 8.58], [0.095, 1.511, 8.413], [9.261, 6.518, 10.362], [7.93, 7.651, 12.249], [0.845, 5.428, 11.558], [0.051, 5.79, 15.503], [6.562, 4.777, 6.056], [5.19, 1.417, 12.261], [7.456, 10.301, 12.266], [9.418, 9.408, 9.061], [9.449, 0.382, 8.315], [4.343, 6.039, 6.38], [8.344, 2.953, 5.578], [6.155, 3.883, 11.599], [5.77, 3.108, 10.189], [4.043, 7.028, 13.4], [0.892, 5.282, 7.251], [4.426, 1.811, 6.338], [4.299, 2.592, 7.761], [5.72, 2.302, 5.49], [7.405, 1.756, 24.145], [0.326, 2.657, 20.471], [2.152, 0.613, 24.564], [0.496, 8.024, 20.413], [3.904, 1.763, 24.144], [5.814, 9.358, 20.789], [9.253, 10.42, 18.961], [2.149, 5.866, 24.572], [0.401, 3.016, 22.566], [9.152, 8.306, 24.514], [3.844, 6.1, 19.266], [0.593, 9.549, 18.947], [3.649, 2.379, 20.53], [5.656, 0.613, 24.568], [3.568, 8.685, 18.763], [3.777, 3.524, 18.959], [2.057, 3.976, 20.856], [7.327, 2.615, 20.579], [5.615, 1.629, 21.004], [0.399, 5.542, 22.758], [3.899, 7.016, 24.142], [0.698, 10.084, 13.786], [9.152, 9.674, 23.035], [5.691, 5.278, 19.356], [7.461, 7.916, 20.397], [5.706, 7.602, 16.779], [9.258, 5.417, 19.249], [9.239, 6.91, 20.7], [9.149, 5.864, 24.575], [0.401, 1.759, 24.145], [5.653, 9.678, 23.039], [4.0, 0.673, 19.396], [5.651, 5.869, 24.571], [1.827, 1.409, 20.111], [4.214, 9.21, 15.196], [0.44, 6.496, 18.863], [7.404, 0.291, 22.747], [5.651, 3.055, 24.519], [9.152, 3.051, 24.527], [2.151, 9.68, 23.036], [2.148, 8.308, 24.508], [0.401, 8.268, 22.555], [7.402, 7.014, 24.144], [0.401, 0.295, 22.749], [9.151, 4.424, 23.052], [7.411, 3.014, 22.566], [5.648, 8.309, 24.514], [6.948, 0.963, 18.9], [3.902, 8.268, 22.556], [5.141, 2.273, 16.874], [2.066, 5.218, 19.117], [2.036, 6.75, 20.75], [0.243, 3.869, 18.884], [4.089, 0.81, 15.633], [10.336, 1.481, 17.892], [7.406, 8.263, 22.558], [3.901, 5.541, 22.759], [2.251, 9.335, 20.869], [3.905, 0.294, 22.752], [5.652, 4.429, 23.05], [2.153, 3.054, 24.519], [5.75, 4.125, 20.976], [9.037, 4.104, 20.855], [5.701, 6.884, 20.699], [0.4, 7.016, 24.141], [7.434, 6.273, 19.04], [3.815, 7.74, 20.504], [9.15, 0.608, 24.565], [9.13, 9.446, 20.786], [7.404, 5.54, 22.758], [2.149, 4.427, 23.048], [3.903, 3.016, 22.562], [2.05, 8.685, 13.788], [5.142, 5.0, 17.393], [2.984, 10.304, 17.104], [9.618, 3.03, 17.209], [8.95, 4.689, 17.285], [3.325, 6.994, 16.516], [3.84, 3.559, 17.138], [1.314, 4.63, 15.604], [6.748, 1.192, 12.974], [1.123, 1.582, 16.49], [3.716, 8.631, 16.922], [8.023, 2.063, 16.654], [2.123, 4.679, 13.874], [9.118, 1.539, 20.292], [0.345, 3.121, 15.965], [0.584, 0.275, 15.566], [2.77, 2.251, 16.335], [8.603, 3.325, 13.672], [7.898, 8.85, 18.543], [5.611, 0.287, 19.862], [7.414, 8.299, 16.824], [8.223, 4.59, 14.81], [7.848, 9.943, 16.173], [7.034, 3.581, 18.834], [8.472, 1.55, 14.203], [6.636, 2.299, 17.708], [8.312, 6.998, 16.18], [3.952, 5.316, 13.538], [6.166, 0.941, 14.818], [2.474, 10.19, 19.151]]}, "structure_after_r2SCAN": {"cell_angstrom": [10.5, 10.5, 30.0], "elements": "O O O O O Si Si O Si Si Si Si O O O O O O Si O O O Si O Si Si O Si Si O O O O O O Si O O O O Si O O O O Si Si Si O O O Si Si Si O O O O O O O Si O O O Si O O Si Si O O Hf Hf O Hf Hf O Hf O O O O O Hf O O O O Hf O O Hf Hf Hf Hf Hf O Hf O O Hf Hf O O O O O O O O Hf O O Hf O Hf O O O O O Hf O O Hf O O O O O Hf O O O O Hf O Hf O O O Hf O O O O Al O O Al Al Al Al Al O O O O O O Al O Al Al O O O O Al O Al O Al", "tags": "111000101010110100111100010011000101110011101011010100111101110001110000212121122211121111122121111122212111222222222221211111122122211121121222111111111111111111111111111111", "positions_angstrom": [[7.194, 2.843, 12.476], [0.41, 8.722, 8.519], [9.484, 9.115, 13.346], [3.056, 2.138, 5.547], [9.836, 2.84, 7.84], [6.588, 8.017, 8.797], [9.123, 5.336, 15.739], [6.633, 6.939, 7.593], [1.992, 8.282, 9.047], [5.746, 5.693, 7.105], [7.775, 0.634, 15.282], [9.728, 3.36, 6.286], [9.429, 9.3, 10.665], [2.438, 4.474, 17.01], [7.892, 8.933, 8.642], [2.817, 0.624, 11.165], [4.562, 0.267, 6.715], [6.863, 2.815, 7.78], [7.789, 6.514, 11.03], [1.952, 3.032, 11.663], [4.88, 4.35, 12.331], [6.606, 7.186, 10.149], [1.737, 2.535, 6.381], [1.404, 1.349, 7.457], [3.181, 6.99, 6.96], [0.4, 6.261, 10.274], [0.522, 5.616, 8.789], [4.098, 9.515, 7.581], [8.538, 9.076, 12.045], [3.268, 0.904, 13.814], [2.936, 9.624, 8.733], [5.341, 8.984, 8.47], [10.031, 4.957, 6.411], [0.571, 0.9, 12.408], [1.696, 6.51, 6.559], [1.478, 1.541, 11.263], [1.448, 7.543, 10.4], [4.238, 9.356, 12.586], [3.284, 7.019, 8.595], [5.412, 4.876, 8.466], [3.91, 0.432, 12.339], [0.624, 1.634, 9.913], [7.281, 5.03, 11.36], [1.871, 3.975, 7.149], [4.554, 4.92, 15.087], [6.883, 3.196, 6.185], [1.115, 4.127, 12.499], [4.821, 6.09, 16.218], [3.531, 8.483, 6.458], [10.216, 3.566, 12.991], [0.426, 2.668, 5.425], [3.594, 8.41, 13.732], [5.512, 3.273, 8.58], [0.095, 1.511, 8.413], [9.287, 6.464, 10.374], [7.928, 7.565, 12.235], [0.912, 5.392, 11.532], [0.178, 5.465, 15.396], [6.562, 4.777, 6.056], [5.211, 1.278, 12.123], [7.418, 10.197, 12.1], [9.43, 9.393, 9.025], [9.449, 0.382, 8.315], [4.343, 6.039, 6.38], [8.344, 2.953, 5.578], [6.174, 3.837, 11.553], [5.77, 3.063, 10.171], [4.026, 6.916, 13.475], [0.892, 5.282, 7.251], [4.426, 1.811, 6.338], [4.299, 2.592, 7.761], [5.72, 2.302, 5.49], [7.431, 1.417, 24.002], [0.369, 2.367, 20.293], [2.178, 0.273, 24.421], [0.508, 7.728, 20.271], [3.93, 1.423, 24.001], [5.792, 9.055, 20.605], [9.25, 10.155, 18.87], [2.175, 5.527, 24.429], [0.427, 2.676, 22.423], [9.178, 7.966, 24.37], [3.884, 5.908, 19.116], [0.568, 9.29, 18.881], [3.753, 2.145, 20.361], [5.682, 0.273, 24.424], [3.454, 8.52, 18.588], [3.934, 3.323, 18.82], [2.139, 3.674, 20.73], [7.378, 2.316, 20.44], [5.676, 1.307, 20.866], [0.425, 5.202, 22.614], [3.925, 6.677, 23.999], [0.626, 9.987, 13.737], [9.178, 9.334, 22.892], [5.7, 5.003, 19.242], [7.488, 7.61, 20.236], [5.955, 7.26, 16.409], [9.295, 5.129, 19.11], [9.266, 6.61, 20.567], [9.175, 5.525, 24.432], [0.427, 1.42, 24.002], [5.679, 9.338, 22.896], [4.06, 0.437, 19.202], [5.677, 5.529, 24.428], [1.908, 1.149, 19.974], [4.08, 9.15, 15.259], [0.468, 6.25, 18.732], [7.43, -0.048, 22.604], [5.677, 2.715, 24.376], [9.179, 2.711, 24.384], [2.177, 9.34, 22.893], [2.174, 7.968, 24.365], [0.427, 7.928, 22.412], [7.428, 6.674, 24.001], [0.427, -0.045, 22.606], [9.177, 4.084, 22.909], [7.437, 2.674, 22.423], [5.674, 7.969, 24.371], [7.014, 0.695, 18.751], [3.928, 7.929, 22.413], [5.276, 2.12, 16.736], [2.105, 4.982, 19.007], [2.083, 6.502, 20.616], [0.358, 3.67, 18.816], [4.205, 0.722, 15.503], [10.402, 1.268, 17.932], [7.432, 7.924, 22.414], [3.927, 5.201, 22.616], [2.277, 9.082, 20.756], [3.931, -0.045, 22.608], [5.678, 4.089, 22.906], [2.18, 2.714, 24.376], [5.753, 3.795, 20.842], [9.076, 3.799, 20.717], [5.722, 6.594, 20.582], [0.426, 6.676, 23.998], [7.463, 5.981, 18.919], [3.854, 7.526, 20.324], [9.176, 0.268, 24.422], [9.107, 9.138, 20.666], [7.43, 5.201, 22.615], [2.175, 4.087, 22.905], [3.93, 2.677, 22.419], [2.006, 8.592, 13.816], [5.224, 4.854, 17.274], [2.553, 10.26, 17.08], [9.709, 2.692, 17.014], [9.061, 4.36, 17.158], [3.414, 6.884, 16.434], [3.978, 3.441, 16.974], [1.428, 4.307, 15.522], [6.77, 1.094, 12.83], [1.326, 1.176, 16.52], [3.284, 8.559, 16.805], [8.135, 1.77, 16.509], [2.164, 4.498, 13.791], [9.151, 1.228, 20.247], [0.532, 2.787, 15.916], [0.39, 0.151, 15.501], [2.91, 2.093, 16.234], [8.64, 3.182, 13.54], [7.918, 8.585, 18.39], [5.652, 0.006, 19.69], [7.534, 8.034, 16.625], [8.278, 4.4, 14.725], [7.895, 9.694, 15.98], [7.117, 3.319, 18.713], [8.48, 1.391, 14.024], [6.758, 2.058, 17.567], [8.598, 6.773, 16.177], [3.927, 5.187, 13.493], [6.215, 0.748, 14.683], [2.431, 10.026, 19.086]]}, "run_times": ["melt and quench of 2 cells with the learned potential PET-MAD, 64 runs (174 atoms): 3,056 to 6,190 s each on 4 vCPUs (AMD EPYC).", "r²SCAN relaxation, 128 runs (174 atoms): 103 to 1,002 s each on 16 vCPUs (AMD EPYC, Intel Xeon).", "HSE06 single point, 4 runs (174 atoms): 357 to 930 s each on 16 vCPUs (AMD EPYC, Intel Xeon)."]}